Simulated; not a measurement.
{"formula": "BiNiTeO6", "space_group": "P-31c", "property": "plasma frequency and Fermi velocity", "method": {"name": "r²SCAN+U (U = 2.4 eV on Ni)", "program": "The DFT code and BoltzTraP2 26.3.1", "known_error": "In our tests on 28 metals, its plasma frequencies missed the measured ones by 13% in the median and were mostly too high, most of all in the magnets Fe and FeSn, at 1.7 and 2.6 times the measured."}, "notes": ["BoltzTraP2 interpolated the bands from 2118 irreducible k-points. The sums over the Fermi surface are at 300 K, without spin–orbit coupling. The plasma frequency is Drude's, unscreened. All electrons are taken to have one mean free path λ, which isn't calculated. Correlations that make electrons heavier are left out.", "These figures depend on the U, and this method can leave a real Mott insulator metallic.", "These are the figures of the magnetic order that is given, and can change much with that order.", "The remaining notes are on the crystal's structure and ground state.", "r²SCAN+U can choose the wrong magnetic order, or give one to a crystal that really has none."], "caution": "Some of these results are doubtful; see the notes after them.", "structure": {"cell": {"a": 5.146, "c": 9.828}, "sites": [["Bi", "2b", 0, 0, 0], ["Ni", "2c", "1/3", "2/3", 0.25], ["Te", "2d", "2/3", "1/3", 0.25], ["O", "12i", 0.0077, 0.3698, 0.6408]], "relaxed_in": "r²SCAN+U (U = 2.4 eV on Ni)", "starting_structure": "a calculated one from the Alexandria database"}, "values": {"plasma_frequency_eV": 1.02, "rms_fermi_velocity_1e5_m_per_s": 1.51, "resistivity_times_mean_free_path_1e-16_ohm_m2": 79.9, "lowest_plasma_frequency_eV": 0.92, "highest_plasma_frequency_eV": 1.19, "resistivity_times_mean_free_path_along_best_axis_1e-16_ohm_m2": 57.1, "resistivity_times_mean_free_path_along_worst_axis_1e-16_ohm_m2": 99.7, "spin_polarisation_of_current_percent": 100}, "ground_state": {"method": "r²SCAN+U", "program": "dft", "energy_above_hull_meV_per_atom": 8, "magnetic_order": "ferromagnetic"}, "notes_on_the_results": {"notes": ["The plasma frequency is 0.92 eV in the ab plane and 1.19 along c, with a root mean square of 1.02.", "The resistivity times λ is 99.7 × 10⁻¹⁶ Ω m² in the ab plane and 57.1 along c, with a harmonic mean of 79.9.", "The mean plasma frequency is 1.02 eV for the majority spin and 0.01 eV for the minority spin, which add in squares. In these sums the two spins have 0.22 and 0.00 states per eV and atom. With one relaxation time, the current's spin polarisation is 100%, in favour of the majority spin.", "In this method it has few carriers, whose number rests on a slight overlap of the bands, so these figures are only rough.", "The remaining notes are on the crystal's structure and ground state.", "The crystal comes out as a metal with its U, which suits insulators: a U favours moments, and an order of charges or orbitals that would open a gap can be missed."]}, "run_times": {"this_property": ["r²SCAN+U single point with band energies, 13 runs (18 atoms, 600 k-points, spin-polarised): from 24 s (bands at 50 k-points) to 71 s (bands at 320 k-points) on 16 vCPUs (AMD EPYC), summing to 12 min.", "BoltzTraP2, band interpolation and Boltzmann transport, 5 runs (18 atoms, 6 bands): from 3 s (50 irreducible k-points) to 29 s (2,118 irreducible k-points) on 4 vCPUs (AMD EPYC), summing to 46 s.", "Together these used 3.2 vCPU-hours."]}}